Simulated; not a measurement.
{"formula": "Np2Pd2In", "space_group": "P4/mbm", "property": "magnetic ground state among collinear orders", "method": {"name": "r²SCAN", "program": "dft", "known_error": "On compounds of Ce, Yb and the actinides in our tests, it told rightly whether a magnet has a net moment or is an antiferromagnet in 29 of 41, and gave moments to 30 of 43 that have no magnetic order."}, "notes": ["The moments are spins alone, and a site's is that within a sphere whose radius is about 0.4 of its atom's shortest bond.", "The values with spin–orbit coupling rest on a further run, with no atom moved and the spins started along c. All the others leave it out. A small change in an actinide's spin doesn't show that the coupling matters little.", "A partly filled 5f shell has several states in r²SCAN, and a calculation can end in one that is up to 0.1 eV per atom above the lowest, with another gap and another ranking of the magnetic orders. In our tests, r²SCAN's volumes for metals with moments on uranium, plutonium or americium ran from 6% too small to 15% too large.", "The moments on neptunium are the spins alone, without the orbital moment, which opposes the spin and is usually as large or larger. The real moments on neptunium, and their order, may be quite different, and in many such metals they vanish.", "The fillings of the 5f orbitals in these states weren't compared, so some of the difference between them may not be a coupling of the spins.", "DFT can miss strong correlation in the 5f bands of neptunium, so the real states at the Fermi level may be quite different.", "r²SCAN can give a metal moments that are too large, or that the real one lacks, and can choose the wrong order."], "caution": "Some of these results are doubtful; see the notes after them.", "values": {"magnetic_order": "antiferromagnetic", "kind_of_order_is_decided_in_this_method": true, "net_moment_μB_per_formula_unit": 0.0, "site_moments_μB": {"Np": [3.67, -3.67]}, "with_spin_orbit": {"sizes_of_spin_moments_μB": {"Np": 3.49}}, "without_it_on_the_same_k_points": {"sizes_of_spin_moments_μB": {"Np": 3.67}}, "list_of_orders_from_another_structure_or_filling": [{"order": "the ground state's order (spins opposed in all of the Np–Np pairs at 3.84 Å, all at 3.93 Å, half at 4.03 Å and all at 5.70 Å)", "energy_meV_per_magnetic_atom": -175}, {"order": "spins opposed in all of the Np–Np pairs at 3.84 Å, all at 3.93 Å, half at 4.03 Å and none at 5.70 Å", "energy_meV_per_magnetic_atom": -162}, {"order": "spins opposed in none of the Np–Np pairs at 3.84 Å, all at 3.93 Å, half at 4.03 Å and none at 5.70 Å", "energy_meV_per_magnetic_atom": -157}, {"order": "spins opposed in none of the Np–Np pairs at 3.84 Å, half at 3.93 Å, half at 4.03 Å and half at 5.70 Å", "energy_meV_per_magnetic_atom": -82}, {"order": "parallel spins", "energy_meV_per_magnetic_atom": 0}]}, "structure": {"cell": {"a": 7.738, "c": 3.858}, "sites": [["Np", "4g", 0.1762, 0.6762, 0], ["Pd", "4h", 0.3723, 0.8723, 0.5], ["In", "2b", 0, 0, 0.5]], "relaxed_in": "r²SCAN", "starting_structure": "a calculated one from the Materials Project"}, "ground_state": {"method": "r²SCAN", "program": "dft", "energy_above_hull_meV_per_atom": 0}, "notes_on_the_results": {"notes": ["By their coarse meshes of k-points, the list's energies can be several meV off.", "Spins are opposed in all of the Np–Np pairs at 3.86 Å and in half at 4.03 Å.", "This is the lowest state found from 11 collinear starts. The list's distances and energies, per Np, are from rougher runs with fewer k-points, on the structure to which parallel spins first relaxed. With the two compared states relaxed and with the full k-points, this state lies 26 meV per Np below parallel spins. The list leaves out further states, from −12.1 up.", "Parallel spins gain 152 meV per Np by a distortion that changes the crystal's symmetry, to which an opposed order led, and the comparison allows for that. Much of that gain may come from another filling of the f orbitals, and not from the atoms' moves.", "In its magnetic order, a distortion strains the crystal by up to 0.3%, which is averaged out in the structure that is given.", "The list is from before parallel spins gained 152 meV per Np, so its differences hold much of that gain, and aren't couplings of the spins."]}}